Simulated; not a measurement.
{"formula": "Ba2SrIrO6", "space_group": "C2/m", "property": "pair of antisites", "of": {"defect": "Ba and Sr on each other's sites", "charge": 0}, "method": {"name": "r²SCAN supercell, relaxed in a fixed cell", "program": "dft", "known_error": "It wasn't checked against measurement; in our tests larger cells changed it by up to 0.52 eV, and may change it by more where the two atoms aren't neighbours or leave their sites."}, "notes": ["Two nearby atoms of unlike elements, from among Ba, Ir and Sr, were exchanged in an antiferromagnetic supercell of 80 atoms that repeats every 12.0 Å, and all atoms were relaxed in the fixed cell.", "Only the neutral defect was calculated, though in a crystal with a gap a charged one may cost less.", "The values leave out spin–orbit coupling.", "The remaining notes are on the crystal's structure and ground state.", "The magnetic orders were compared without spin–orbit coupling, which is strong on Ir, and can change which is lowest.", "r²SCAN can choose the wrong magnetic order, or give one to a crystal that really has none."], "caution": "The crystal's structure or ground state is in some doubt; see the notes after the results.", "values": {"energy_to_exchange_two_nearby_atoms_eV": 1.34}, "structure": {"cell": {"a": 10.417, "b": 6.01, "c": 6.116, "beta": 125.07}, "sites": [["Ba", "4i", 0.247, 0, 0.7421], ["Sr", "2a", 0, 0, 0], ["Ir", "2d", 0, 0.5, 0.5], ["O", "4i", 0.2787, 0, 0.2177], ["O", "8j", 0.0336, 0.2737, 0.3139]], "relaxed_in": "r²SCAN", "starting_structure": "a measured one from the Crystallography Open Database"}, "ground_state": {"method": "r²SCAN", "program": "dft", "energy_above_hull_meV_per_atom": 0, "magnetic_order": "antiferromagnetic"}, "notes_on_the_results": {"notes": ["The cheapest pair is Ba–Sr (3.70 Å), whose exchange takes 1.34 eV.", "The mean distance to the atoms that were nearest to each site goes from 2.87 to 2.81 Å with Sr on Ba's site (7 O, which end at 2.61 to 3.54 Å) and from 2.40 to 2.51 Å with Ba on Sr's site (6 O). Those atoms are each site's nearest before the swap, and needn't be so afterwards.", "The crystal's gap in r²SCAN is 0.74 eV, and the swap leaves no level deep in it, and no free electrons or holes.", "One Ba lies 7.0 Å away, about as far as the supercell reaches, yet its bond to one O, which is 5.0 Å from the defect, goes from 3.04 to 3.29 Å. So the distortion may be that of the defect and its copies together, and a lone one's may differ. A learned potential (PET-OMat) gave DFT its first guesses, and found no other low minimum by pushing the atoms around this pair, leaving aside any in which it goes back. Also relaxed: Ba–Sr (3.71 Å), 0.02 eV higher. Further pairs were relaxed only with that potential, which puts Ir–Sr (4.29 Å), Ir–Sr (4.26 Å), Ba–Ir (3.79 Å) and 2 more higher, though it can misrank them.", "The remaining notes are on the crystal's structure and ground state.", "The crystal's relaxation began in space group R-3m with 10 atoms in the primitive cell, and didn't keep that symmetry.", "Without a U, the gap in r²SCAN of a compound with moments on an open d shell can be several times too narrow."]}, "run_times": {"this_property": ["The learned potential PET-OMat, relaxations of a supercell with an antisite pair (80 atoms, 7 defect positions): 2.5 min on 16 vCPUs (AMD EPYC).", "r²SCAN relaxation in a fixed cell, 3 runs (80 atoms, 2×2×2 k-mesh, spin-polarised): from 78 s (5 steps) to 1.9 min (9 steps) on 16 vCPUs (AMD EPYC), summing to 4.6 min.", "r²SCAN single point, 3 runs (spin-polarised): from 15 s (20 atoms, 108 k-points) to 2.6 min (80 atoms, 3×3×3 k-mesh) on 16 vCPUs (AMD EPYC), summing to 4.7 min.", "r²SCAN single point (20 atoms, 32 k-points, spin-polarised): 18 s on 4 vCPUs (AMD EPYC).", "Together these used 3.1 vCPU-hours.", "Its runs, timed or not, include those on the perfect crystal."]}}